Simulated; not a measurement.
{"formula": "MgCdTe2", "space_group": "R3m", "property": "point defect", "of": {"defect": "Te vacancy", "site": ["Te", "3a", 0, 0, 0.8755]}, "method": {"name": "r²SCAN+rVV10 supercell at one k-point, searched from several starting structures in PBEsol, corrected for its size, and set against HSE06's band edges", "program": "VASP 6.6.1, with our DFT code for the band edges and the permittivity, and pydefect 0.10.1 for the correction", "known_error": "Seven anion vacancies' levels were 0.6 eV from measured ones on average; formation energies were 0.5 eV off for Schottky and Frenkel pairs, nearly all in halides, and a like calculation of neutral oxygen vacancies was 0.8 eV off."}, "notes": ["Charges from +2 to −4 were calculated, in a supercell of 48 atoms whose images lie 12.1 Å apart. There, at one mean-value k-point, away from Γ, VASP relaxed 20 defect structures with PBEsol, and then, with r²SCAN+rVV10, the best at each charge that the defect held. A relaxation stops, often at its first step in the second functional, once it is predicted to gain under 4 meV more in the first or 8 meV in the second, and that gain is counted. One that runs out of steps may have up to 50 meV left. The size correction (after Kumagai and Oba) uses a static permittivity of 8.6 to 8.7 by axis. Of two sites it is on the one that is lowest at a charge of +2, by 0.30 eV in PBEsol. Its other charges were started only there, and on another site its levels may differ.", "The remaining notes are on the crystal's structure and ground state.", "The gap in r²SCAN+rVV10 is typically 20 to 30% too narrow, by our tests.", "With spin–orbit coupling a gap in r²SCAN+rVV10 is usually too narrow, so it needn't be nearer the real one than the gap without."], "caution": "Some of these results are doubtful; see the notes after them.", "values": {"host_band_gap_eV": 2.22, "stable_charges": [2, 0, -1, -2], "transition_levels": [{"charges": "+2/0", "above_valence_band_eV": 1.05, "below_conduction_band_eV": 1.17}, {"charges": "0/-1", "above_valence_band_eV": 1.75, "below_conduction_band_eV": 0.47}, {"charges": "-1/-2", "above_valence_band_eV": 1.89, "below_conduction_band_eV": 0.33}], "formation_energy_with_fermi_level_at_valence_band_top_eV": {"+2": 0.03, "0": 2.13, "-1": 3.88, "-2": 5.76, "-3": 8.8}, "formation_energy_with_fermi_level_in_mid_gap_eV": 2.13, "growth_for_these_energies": {"favours_the_defect": "most", "chemical_potentials_from_elements_at_0_K_eV": {"Te": -1.03}, "in_equilibrium_with": ["elemental Cd", "solid MgTe from the Materials Project"]}, "opposite_growth": {"chemical_potentials_from_elements_at_0_K_eV": {"Te": -0.09}, "in_equilibrium_with": ["solid CdTe from the Materials Project", "solid MgTe₂ from the Materials Project"], "adds_to_formation_energy_eV": 0.95}, "unpaired_electrons": {"+2": 0, "0": 0, "-1": 1, "-2": 0}}, "structure": {"cell": {"a": 4.585, "c": 22.399}, "sites": [["Mg", "3a", 0, 0, 0], ["Cd", "3a", 0, 0, 0.4986], ["Te", "3a", 0, 0, 0.3725], ["Te", "3a", 0, 0, 0.8755]], "relaxed_in": "r²SCAN+rVV10", "starting_structure": "a calculated one from the Alexandria database"}, "ground_state": {"method": "r²SCAN+rVV10", "program": "our DFT code", "energy_above_hull_meV_per_atom": 2, "magnetic_order": "none"}, "notes_on_the_results": {"notes": ["Aligned by the mean electrostatic potential, HSE06's valence-band top lies 0.25 eV below r²SCAN+rVV10's, and its conduction-band bottom 0.13 eV above r²SCAN+rVV10's, whose gap is 1.84 eV with the supercell's settings. These values leave out spin–orbit coupling, which narrows the ground state's gap by 0.26 eV. Unless it is said below, a deep level stays put while those edges move, so its depth changes by that edge's shift.", "The level (+2/0) takes more than one electron at once (negative U), and there the charge +1 lies 0.26 eV higher with its electron self-trapped (and its self-interaction taken out).", "At a charge of +2, its nearest Mg (at first 2.79 Å away) moves about 0.7 Å outwards, and its 3 nearest Cd (at first 2.82 Å away) move about 0.7 Å outwards. At a charge of 0, its nearest Mg (at first 2.79 Å away) moves about 0.2 Å outwards, and its 3 nearest Cd (at first 2.82 Å away) move by up to 0.5 Å outwards and 0.8 Å inwards. At a charge of −1, with one unpaired electron and 48% of the atoms' spin on two Cd, one Cd atom nearby moves 1.2 Å towards the site, and then has 2 Cd at 2.96 to 3.00 Å, 3 Te at 3.04 to 3.16 Å and 1 Mg at 3.58 Å, while 2 other Cd atoms move 0.6 to 0.7 Å towards the site. At a charge of −2, one Cd atom nearby moves 1.2 Å towards the site, and then has 2 Cd at 2.77 to 3.22 Å and 3 Te at 3.07 to 3.29 Å, while 2 other Cd atoms move 0.7 to 1.2 Å towards the site.", "These energies put the crystal 2 meV per atom above its competing phases of other formulas, which is within the functional's error, so it is taken as level with them, which narrows the chemical potentials' range or fixes them.", "The following capture's numbers are only for information, and aren't settled, since one of its two states is never stable. At a charge of +1 the defect can capture a hole from the valence-band top, which frees 1.31 eV. The atoms then move, by 13.9 amu^½ Å in mass-weighted distance, and give 1.04 eV to phonons, so the emission peaks at 0.27 eV. Of that relaxation, 0.11 eV is the correction for the cell's size, mostly for the ions' polarisation beyond it. The motion and its forces are only those within the cell. By the forces that set off that motion, the phonons' mean energy is 10 meV, and so the Huang–Rhys factor is 107. That makes the band 0.24 eV wide at half its height in the cold, and 0.55 eV at 300 K. The two states' parabolas cross 0.02 eV up, which is the classical barrier to capture without light. Any error in HSE06's gap passes into these energies. This capture is at the level (+2/+1), 1.31 eV above the valence-band top and 0.90 eV below the conduction-band bottom. That isn't among the levels above, since the state at a charge of +1 misses being stable by 0.26 eV where it comes nearest. In that state the electron traps itself. 41% of its orbital is on one Cd, with 32% in all on three Te nearby. The Cd's 3 bonds to Te, of 2.74 Å, lengthen by 0.19 Å. The Cd moves 1.16 Å relative to those neighbours.", "With the Fermi level at the valence-band top, the formation energy is 1.34 eV at a charge of +1 and 11.72 eV at −4. By these runs those charges are never stable, and in a larger cell the defect may not keep −4.", "The size correction reaches 2.1 eV, so the energy at a charge of −3 is less sure. The charge −1 is stable by only 0.07 eV, which is within this method's error, so it may not be stable at all. Only the nearest neighbours are listed, so longer bonds may be left out."]}, "run_times": {"this_property": ["Our DFT code, r²SCAN single point, 2 runs (4 atoms): 4 s (64 k-points) and 8 s (256 k-points) on 4 vCPUs (AMD EPYC).", "Our DFT code, r²SCAN single point with band energies, 3 runs (4 atoms): from 4 s (196 k-points, bands at 4 k-points) to 11 s (64 k-points, bands at 68 k-points) on 4 vCPUs (AMD EPYC), summing to 20 s.", "Our DFT code, HSE06 single point (4 atoms, 64 k-points): 15 s on 16 vCPUs (AMD EPYC).", "Our DFT code, r²SCAN DFPT Γ-point phonons, permittivity and Born charges with their ground state (4 atoms, 108 k-points, 500-point k-mesh for the density and further k-points of its own for the field's response): 48 s on 4 vCPUs (AMD EPYC).", "pydefect, finite-size charge corrections, 29 runs: 2 to 3 s each on 4 vCPUs, summing to 64 s.", "Its runs, timed or not, include those on the perfect crystal, and any on an element, but not those behind its hull of competing phases."]}}